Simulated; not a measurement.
{"formula": "CaCl2·2H2O", "space_group": "Pbcn", "property": "large polarons", "method": {"name": "r²SCAN+rVV10, by Fröhlich's model and Feynman's solution of it, from the band masses, the Born charges and the vibrations at Γ, with the response to a field in r²SCAN", "program": "dft", "known_error": "In our tests on six simple semiconductors and halides, the electrons' coupling lay within 20% of the value that follows from measurements in five (listed by Devreese, arXiv:cond-mat/0004497) and was half of it in CuCl (whose measured phonon we took from memory), and holes, edges of d or f bands and compounds of Pb, Bi or Po weren't tested."}, "notes": ["Masses are in electron masses, at the polar phonons' energy from each band edge, and α is the Fröhlich coupling. The model leaves out short-range forces, which can trap a carrier whatever its α.", "Here k is in the reciprocal vectors of the cell that is given.", "The remaining notes are on the crystal's structure and ground state.", "A real form can lie above another if it is made at high pressure or temperature. DFT can also misrank two forms, as r²SCAN puts rutile above anatase, and hcp Co above bcc.", "The gap in r²SCAN+rVV10 is typically 20 to 30% too narrow, by our tests."], "caution": "Some of these results are doubtful; see the notes after them.", "structure": {"cell": {"a": 5.85, "b": 7.326, "c": 11.83}, "sites": [["Ca", "4c", 0, 0.2389, 0.25], ["O", "8d", 0.2258, 0.2809, 0.611], ["H", "8d", 0.0795, 0.2172, 0.6123], ["H", "8d", 0.2695, 0.1508, 0.0405], ["Cl", "8d", 0.218, 0.0337, 0.8693]], "relaxed_in": "r²SCAN+rVV10", "starting_structure": "a measured one from the Crystallography Open Database"}, "values": {"electron_frohlich_coupling": 3.09, "electron_polaron_binding_meV": 133, "electron_polaron_mass_m_e": 0.88, "hole_frohlich_coupling": null, "hole_polaron_binding_meV": null, "hole_polaron_mass_m_e": null, "mean_longitudinal_polar_phonon_meV": 41}, "ground_state": {"method": "r²SCAN+rVV10", "program": "dft", "energy_above_hull_meV_per_atom": 18, "magnetic_order": "none"}, "notes_on_the_results": {"notes": ["ε∞ is 2.48 and ε₀ is 5.93, and 1/ε∞ − 1/ε₀, as a mean over directions, is 0.234. The longitudinal polar modes that screen most lie between 14 and 72 meV. One mean stands for them only roughly.", "Electrons, at Γ: the conductivity mass is 0.46, and α uses ⟨√m⟩² = 0.46. Summed over the polar modes, α is 3.09, and with a mean phonon of 41 meV the length √(ħ/2mω) is 14.1 Å. The polaron is bound by 133 meV, and its mass is 0.88.", "Holes, at a point near k = (0.3, 0, 0): their bands are flat in some direction, so they have no mass, and the model doesn't apply.", "The lowest vibration at Γ, at 26 cm⁻¹, is too near zero to tell whether the crystal would distort.", "The remaining notes are on the crystal's structure and ground state.", "The crystal lies 18 meV per atom above another structure of this formula, one built by analogy with a form of SrO₂H₄Cl₂, in space group C2/c."]}, "run_times": {"this_property": ["r²SCAN+rVV10 finite-difference Γ-point phonons with their ground state (36 atoms, 16 k-points): 2.4 min on 16 vCPUs (AMD EPYC).", "r²SCAN DFPT permittivity and Born charges with their ground state (36 atoms, 16 k-points, further k-points of its own for the field's response): 14 s on 16 vCPUs (AMD EPYC).", "r²SCAN+rVV10 single point with band energies, 2 runs (36 atoms, 16 k-points): 16 s (bands at 56 k-points) and 20 s (bands at 99 k-points) on 16 vCPUs (AMD EPYC).", "r²SCAN+rVV10 single point with band energies (36 atoms, 16 k-points, bands at 1 k-point): 16 s on 4 vCPUs (AMD EPYC).", "Together these used 53 vCPU-minutes."]}}